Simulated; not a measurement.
{"formula": "NiO2", "space_group": "P-3m1", "property": "Seebeck coefficient against doping and temperature", "of": {"carriers": "electrons"}, "method": {"name": "Boltzmann equation at a constant relaxation time, on HSE06's bands with spin–orbit coupling, as our own script fitted them to its levels and r²SCAN's", "program": "The DFT code and BoltzTraP2 26.3.1", "known_error": "In our only tests with gaps over 1 eV in r²SCAN, on three oxides and TiCoSb, whose gaps reach 2.2 eV, it fell short of all 14 measured coefficients, typically by a third."}, "notes": ["BoltzTraP2 interpolated the bands from 890 k-points that symmetry leaves distinct, and misses further points near the edges by about 1 meV.", "Each mass is that of one parabolic band with as many electrons and the same conductivity or Seebeck coefficient.", "The values without an axis are for grains of all orientations side by side.", "While one sign of carrier conducts, the coefficient depends on how the relaxation time changes with energy, and not on its length. The second set of values has scattering in proportion to the density of states, which in doped crystals missed measurements by more, nearly always falling short, and sometimes had the wrong sign.", "Doping only moves the Fermi level in the static crystal's bands, which is crude at 10²¹ per cm³. Phonon drag and polarons are left out, and whether the crystal can be so doped or so heated isn't calculated.", "The remaining notes are on the crystal's structure and ground state.", "In a compound of low-spin Fe, Co or Ni without moments, the gap in r²SCAN+U+rVV10 can be too wide as well as too narrow."], "caution": "Some of these results are doubtful; see the notes after them.", "structure": {"cell": {"a": 2.77, "c": 4.35}, "sites": [["Ni", "1a", 0, 0, 0], ["O", "2d", "1/3", "2/3", 0.2171]], "relaxed_in": "r²SCAN+U+rVV10 (U = 2.4 eV on Ni)", "starting_structure": "a guess, made by putting other elements into another crystal's structure, and relaxing or resizing it with learned potentials"}, "values": {"net_doping_per_cm3": [1e+18, 1e+19, 1e+20, 1e+21], "seebeck_coefficient_microvolt_per_K": {"300 K": [-627, -430, -237, -88], "600 K": [-727, -528, -333, -156], "900 K": [-788, -590, -393, -207]}, "seebeck_coefficient_with_scattering_by_density_of_states_microvolt_per_K": {"300 K": [-572, -375, -185, -47], "600 K": [-662, -464, -269, -96], "900 K": [-717, -518, -322, -136]}, "seebeck_coefficient_by_axis_microvolt_per_K": {"a": {"300 K": [-628, -430, -238, -88], "600 K": [-727, -529, -333, -156], "900 K": [-788, -590, -393, -207]}, "c": {"300 K": [-624, -426, -234, -87], "600 K": [-725, -526, -331, -156], "900 K": [-788, -590, -393, -208]}}, "conductivity_over_relaxation_time_1e18_per_ohm_m_s": {"300 K": [0.033, 0.33, 3.2, 28], "600 K": [0.029, 0.29, 2.9, 26], "900 K": [0.025, 0.25, 2.5, 24]}, "conductivity_over_relaxation_time_by_axis_1e18_per_ohm_m_s": {"a": {"300 K": [0.037, 0.37, 3.7, 33], "600 K": [0.033, 0.33, 3.3, 31], "900 K": [0.029, 0.29, 2.9, 27]}, "c": {"300 K": [0.023, 0.23, 2.2, 19], "600 K": [0.02, 0.2, 2.0, 18], "900 K": [0.017, 0.17, 1.7, 16]}}, "fermi_level_above_the_conduction_band_bottom_eV": {"300 K": [-0.12, -0.07, 0.0, 0.11], "600 K": [-0.31, -0.19, -0.07, 0.09], "900 K": [-0.52, -0.34, -0.16, 0.04]}, "conductivity_mass_in_electron_masses": {"300 K": [0.86, 0.86, 0.88, 0.99], "600 K": [0.97, 0.97, 0.98, 1.1], "900 K": [1.1, 1.1, 1.1, 1.2]}, "seebeck_mass_in_electron_masses": {"300 K": [2.8, 2.8, 2.8, 3.1], "600 K": [3.0, 3.0, 3.1, 3.2], "900 K": [3.3, 3.3, 3.3, 3.4]}, "highest_power_factor_over_relaxation_time_1e10_W_per_m_K2_s": {"300 K": 23, "600 K": 65, "900 K": 100}, "doping_at_that_power_factor_per_cm3": {"300 K": 5e+20, "600 K": 1e+21, "900 K": 1e+21}, "seebeck_coefficient_at_that_power_factor_microvolt_per_K": {"300 K": -128, "600 K": -156, "900 K": -207}, "gap_of_these_bands_eV": 2.48}, "ground_state": {"method": "r²SCAN+U+rVV10", "program": "dft", "energy_above_hull_meV_per_atom": 156, "magnetic_order": "none"}, "notes_on_the_results": {"notes": ["The bands are r²SCAN's, corrected by a fit to HSE06's own levels at 146 k-points. Near the edges the fit misses a point that is left out of it by about 19 meV, on average.", "The bands have a gap of 2.48 eV, against a gap of 1.29 eV in r²SCAN with spin–orbit coupling.", "Within 0.3 eV of their bottom, the conduction bands have minima at a point near k = (0, 0.28, 0.32) (4 valleys) and at a point near k = (0, 0.28, 0.31) (2 valleys). Here k is in the reciprocal axes of the conventional cell. Near the valence band's top the fit misses one of HSE06's own levels by 39 meV. Valleys with a barrier of under 15 meV between them count as one.", "The highest power factor is sought among the dopings of 10¹⁷ to 10²¹ per cm³ that give the coefficient the carriers' own sign, and leave the Fermi level within 0.5 eV of the gap. At 600 and 900 K it is still rising at one of those limits.", "The remaining notes are on the crystal's structure and ground state.", "The crystal's relaxation began in space group C2/m with 3 atoms in the primitive cell, and ended within 0.03 Å of the higher symmetry of space group P-3m1."]}, "run_times": {"this_property": ["r²SCAN single point, 2 runs (3 atoms): 4 s (320 k-points) and 7 s (1,280 k-points) on 4 vCPUs (AMD EPYC).", "r²SCAN single point with band energies, 3 runs (3 atoms, 320 k-points): from 3 s (bands at 68 k-points) to 7 s (bands at 518 k-points) on 4 vCPUs (AMD EPYC), summing to 14 s.", "r²SCAN+SOC single point with band energies, 6 runs (3 atoms, 320 k-points): from 10 s (bands at 117 k-points) to 20 s (bands at 349 k-points) on 4 vCPUs (AMD EPYC), summing to 77 s.", "Gaussian-process model of a hybrid's correction to the bands, 4 runs: 2 to 3 s each on 4 vCPUs (AMD EPYC), summing to 11 s.", "HSE06+SOC single point with band energies, 3 runs (3 atoms, 256 k-points, light settings): from 20 s (bands at 28 k-points) to 21 s (bands at 20 k-points) on 16 vCPUs (AMD EPYC), summing to 61 s.", "BoltzTraP2, band interpolation and Boltzmann transport (3 atoms, 6 bands, 890 irreducible k-points): 48 s on 4 vCPUs (AMD EPYC).", "BoltzTraP2, band interpolation and search for valleys (3 atoms, 6 bands, 890 irreducible k-points): 33 s on 4 vCPUs (AMD EPYC).", "Together these used 29 vCPU-minutes."]}}